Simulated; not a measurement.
{"formula": "Tl2Hg3S4", "space_group": "C2/c", "property": "the band gap in the modified Becke–Johnson potential, a semilocal stand-in for a hybrid", "method": {"name": "the mBJ potential, starting from the crystal as relaxed in r²SCAN+rVV10", "program": "VASP 6.6.1", "run_in": "mBJ", "in_general": "Tran and Blaha's potential (2009) is made for gaps. It is self-consistent on the ground state's structure and magnetic order, without spin–orbit coupling. In our tests against measured gaps, it erred by 0.2 eV without bias for 29 common s–p semiconductors, where r²SCAN was 0.55 too low. mBJ averaged 0.7 too low for wide-gap insulators, 0.4 for empty d shells and 1.3 for copper(I). Open d shells can be far off. VASP gives the potential and its levels, and our own scripts find the band edges.", "caveats": ["The authors of mBJ fitted its two parameters to the measured band gaps of 23 solids, and this crystal may have been among them."]}, "values": {"band_gap_in_mBJ_in_eV": 2.16, "excess_of_the_least_direct_gap_over_the_band_gap_in_mBJ_in_eV": 0.22}, "structure": {"cell": {"a": 11.538, "b": 6.734, "c": 12.999, "beta": 114.91}, "sites": [["Tl", "8f", 0.1744, 0.0786, 0.0499], ["Hg", "4e", 0, 0.125, 0.25], ["Hg", "8f", 0.059, 0.3869, 0.6527], ["S", "8f", 0.0888, 0.3516, 0.4265], ["S", "8f", 0.1804, 0.1117, 0.7556]], "relaxed_in": "r²SCAN+rVV10", "starting_structure": "a measured one from the Crystallography Open Database"}, "notes_on_the_results": {"notes": ["Band gap in mBJ, by VASP, on the structure that r²SCAN+rVV10 gave: 2.16 eV, indirect, from a point near k = (0.89, 0.01, −0.49) to Γ. The least direct gap is 2.38 eV, at the zone-boundary point k = (0.5, 0.5, 0). Here k is in the reciprocal axes of the conventional cell.", "The potential's strength c, which follows from the cell's mean of |∇ρ|/ρ, is 1.27. Becke and Johnson's own potential has c = 1.", "Band gap in r²SCAN+rVV10 itself, by our DFT code in the ground state: 1.77 eV, indirect, from a point near k = (0.73, 0.4, −0.24) to Γ."]}, "run_times": {"this_calculation": ["VASP, mBJ ground state and band-edge search (18 atoms, 24 k-points): 17 min on 16 vCPUs (AMD EPYC)."]}}